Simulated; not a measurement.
{"formula": "Pa2InSb3", "space_group": "P-4m2", "property": "Mössbauer parameters", "of": {"nucleus": "121Sb"}, "method": {"name": "r²SCAN+rVV10", "program": "dft", "known_error": "In our tests its isomer shifts missed 16 measured ones by 0.5 mm/s on average, and its quadrupole couplings missed 83 measured ones of various elements, three of them Sb's, by 10% in the median."}, "notes": ["The parameters are for atoms at rest. Velocities are for the γ ray of 37.13 keV. The coupling is eQVzz, for the ground level's tabulated quadrupole moment Q of −543 mb (Stone, IAEA, INDC(NDS)-0833, 2021). A site's number counts its element's sites in the structure's order.", "The isomer shift is against InSb, from the density at the nucleus by a straight line that is fitted to the measured shifts of 16 sites. In our tests that line put InSb itself at +0.47 mm/s, and not at zero. How well it ranks similar crystals hasn't been tested.", "Spin–orbit coupling is left out, which can move the gradients at and beside Pa, In and Sb. In our tests it moved some heavy elements' by next to nothing, and Bi's in Bi₂Se₃ by over half.", "The remaining notes are on the crystal's structure and ground state.", "Few compounds of Pa have been made, so a missing competing phase is likelier than usual.", "DFT can miss strong correlation in the 5f bands of protactinium, so the real states at the Fermi level may be quite different."], "values": {"sites": {"Sb1": {"isomer_shift_mm_per_s": 0.43, "quadrupole_coupling_mm_per_s": 5.77, "Vzz_1e21_V_per_m2": -13.2, "asymmetry": 0, "Vzz_axis": "along c"}, "Sb2": {"isomer_shift_mm_per_s": 0.77, "quadrupole_coupling_mm_per_s": -3.89, "Vzz_1e21_V_per_m2": 8.87, "asymmetry": 0.09, "Vzz_axis": "along c (towards a neighbouring Pa)"}}, "mean_isomer_shift_mm_per_s": 0.66}, "structure": {"cell": {"a": 4.292, "c": 8.728}, "sites": [["Pa", "2g", 0, 0.5, 0.2839], ["In", "1a", 0, 0, 0], ["Sb", "1b", 0.5, 0.5, 0], ["Sb", "2g", 0, 0.5, 0.6433]], "relaxed_in": "r²SCAN+rVV10", "starting_structure": "a calculated one from the Open Quantum Materials Database"}, "ground_state": {"method": "r²SCAN+rVV10", "program": "dft", "energy_above_hull_meV_per_atom": 0, "magnetic_order": "none"}, "notes_on_the_results": {"notes": ["By Löwdin's projections, Sb1's valence shell holds 1.44 s and 3.29 p electrons, of which the p orbital along the axis of Vzz holds 1.17 electrons, and the two across it 1.06 each on average; Sb2's valence shell holds 1.43 s and 3.37 p electrons, of which the p orbital along the axis of Vzz holds 1.08 electrons, and the two across it 1.14 each on average. These counts move charge from anions to cations, so they compare only between sites with like neighbours, and to about 0.03 electron. In our tests an imbalance of under 0.2 electron followed the gradient poorly. In a few test crystals an s electron was worth about −19 mm/s of shift, and a p electron +1.", "The remaining notes are on the crystal's structure and ground state.", "Spin–orbit coupling takes the ground state's density of states at the Fermi level from 0.50 to 0.62 per eV per atom."]}, "run_times": {"this_property": ["r²SCAN+rVV10 single point with electric field gradients (6 atoms, 2,400 k-points): 59 s on 16 vCPUs (Intel Xeon).", "r²SCAN+rVV10 single point with electric field gradients (6 atoms, 1,152 k-points): 1.7 min on 4 vCPUs (Intel Xeon).", "r²SCAN+rVV10 single point (6 atoms, 512 k-points): 56 s on 4 vCPUs (Intel Xeon).", "Together these used 26 vCPU-minutes."]}}